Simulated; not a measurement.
{"material": "W(110) on LiNbO₃(11−20) (lithium niobate structure)", "family": "metal films on oxides and halides", "design": {"metal": "W(110)", "substrate": "LiNbO3(11-20)"}, "interface": "W(110) on LiNbO₃(11−20) (lithium niobate structure)", "metal_structure": "bcc", "model": "A clean film on a clean face, at 0 K. It is strained to a common cell with at least six of its atoms to a layer, and never to a smaller one or a multiple of that, even where the two lattices match, so it usually meets the face at many different sites. The work of adhesion is the work to part them, or twice the metal's surface energy if that is less. The contact angle follows from it by the Young–Dupré equation.", "method": "r²SCAN+rVV10 with PAW at 450 eV, in the DFT code. The learned potential PET-MAD searched for the face's reconstruction and the film's placing, and DFT relaxed the lowest that it found, with the ceramic's lower half held and the film's outer layers rigid. There is no dipole correction. Each material's crystal and surface energy, and an insulator's band edges, were calculated once beforehand, and aren't among this design's timed runs.", "check_against_measurements": {"summary": "The work of adhesion was compared with published wetting, mostly read at second hand (Harding 1970, Ogino 1973, Li 1992, Gladkikh 2015, and others). Nearly all is of liquid drops, whose works were divided by 0.78, the median ratio of the liquids' measured tensions to the calculated surface energies. On 46 pairs, changes were 0.73 J/m² off, against 0.84 for predicting none, but changes of substrate alone were no better than predicting none, and Fe, Co and Ni on silica came out about 1 J/m² too low. So the least change is supported only for a change of metal. A single contact angle, fitted to all pairs, does better, at 0.60. Pairs that reacted in the laboratory were left out, though some are allowed here, such as Ti on MgO. The angle was not scored, and the height and the barrier are unchecked. Three pairs that were found later, on Y₂O₃ and BaTiO₃, were missed by 0.4 to 0.6 J/m², and leave those figures nearly as they are. Only 16 of the listed crystals were compared, so the rest are unchecked, as are films of Sb, Bi and compounds.", "properties": {"work of adhesion": {"bar": "missed, with an error in a change of 0.73 J/m² where at most 0.45 was allowed, and 73% of signs right where 80% were needed", "least_change_taken_as_resolved": "0.8 J/m²"}}, "failed": {"a work of adhesion's change between two substrates": "an error in a change of 0.68 J/m², against a bar of 0.45 and 0.60 for predicting no change"}}, "warnings": ["A barrier below about 1 eV may be no barrier at all, since r²SCAN's Fermi level stops near its own conduction edge, which lies up to 0.8 eV below HSE06's.", "There is no Hubbard U, and no spin unless the metal is a magnet, so electrons that pass to the oxide's cations are poorly described."], "work_of_adhesion_J_per_m2": 2.08, "work_to_part_J_per_m2": 2.08, "work_to_part_before_sides_relax_J_per_m2": 5.09, "work_to_part_by_PET_MAD_J_per_m2": 1.68, "given_back_as_sides_relax_J_per_m2": {"film": 0.16, "ceramic": 2.85}, "contact_angle_degrees": 118, "metal_surface_energy_J_per_m2": 3.91, "ceramic_surface_energy_mean_of_both_faces_J_per_m2": 1.41, "first_layer_above_highest_ceramic_atom_angstrom": 1.4, "first_layer_to_nearest_ceramic_atom": {"W–O": {"least_angstrom": 2.1, "mean_angstrom": 2.16, "film_atoms": 6, "film_atoms_near_the_least": 6, "near_means_within_angstrom": 0.35}, "W–Li": {"least_angstrom": 2.68, "mean_angstrom": 3.25, "film_atoms": 6, "film_atoms_near_the_least": 1, "near_means_within_angstrom": 0.35}, "W–Nb": {"least_angstrom": 2.7, "mean_angstrom": 3.05, "film_atoms": 6, "film_atoms_near_the_least": 3, "near_means_within_angstrom": 0.35}}, "in_the_top_angstrom_of_a_cell_of_the_bare_face": "3 O, 2 Li and 2 Nb", "area_angstrom2": 40.9, "film_principal_strains": [0.0323, -0.0659], "angle_as_laid_between_film_shortest_in_plane_bond_and_face_shortest_repeat_degrees": 0.0, "k_mesh": [5, 4, 1], "electron_barrier_with_HSE06_edges_eV": 0.88, "ceramic_HSE06_gap_on_its_mesh_eV": 5.07, "barrier_range_over_the_middle_atoms_eV": 1.36, "barrier_definition": "The bulk's HSE06 conduction edge, lined up on the electrostatic potential at the slab's middle atoms, less the slab's r²SCAN+rVV10 Fermi level. The range is the span of those atoms' line-ups. That span is between single sites of a thin, relaxed slab, and isn't the mean's error. In 173 test designs the innermost atoms alone moved the mean by at most about 0.25 eV.", "bulk_HSE06_and_r2SCAN_edges_seconds_on_16_CPUs": 8, "crystals": ["LiNbO₃ is indexed in R3c, with a = 5.114 Å, c = 13.845 Å, as DFT relaxed it. It started from the Crystallography Open Database's entry 2101175, which PET-MAD relaxed first."], "structure_relaxed_by_PET_MAD": {"cell_angstrom": [[0.515, 5.455, 0.0], [-7.495, 0.0, 0.0], [0.0, 0.0, 28.924]], "elements": ["O", "O", "O", "Li", "Li", "Nb", "Nb", "O", "O", "O", "O", "O", "O", "Li", "Li", "Nb", "Nb", "O", "O", "O", "O", "O", "O", "Li", "Li", "Nb", "Nb", "O", "O", "O", "O", "O", "O", "Li", "Li", "Nb", "Nb", "O", "O", "O", "W", "W", "W", "W", "W", "W", "W", "W", "W", "W", "W", "W", "W", "W", "W", "W", "W", "W", "W", "W", "W", "W", "W", "W"], "positions_angstrom": [[-4.633, 1.416, 5.5], [-1.121, 5.094, 5.59], [-6.816, 3.083, 5.725], [-7.357, 0.466, 6.167], [-3.502, 0.106, 6.216], [-1.088, 3.549, 6.498], [-5.017, 2.871, 6.416], [-3.074, 3.46, 6.51], [-5.31, 4.953, 7.259], [-0.881, 1.581, 7.388], [-0.586, 4.25, 8.132], [-5.418, 2.232, 8.112], [-3.365, 0.577, 8.302], [-3.597, 2.664, 9.195], [-7.146, 2.773, 9.07], [-5.379, 0.254, 8.887], [-1.577, 0.672, 8.903], [-7.087, 0.601, 9.646], [-1.732, 2.273, 9.888], [-4.318, 4.294, 9.973], [-4.663, 1.606, 10.592], [-1.514, 5.018, 10.658], [-6.862, 3.223, 10.939], [-6.827, 0.748, 11.588], [-3.332, 5.546, 11.471], [-1.298, 3.367, 11.486], [-5.076, 3.195, 11.62], [-3.055, 3.299, 12.16], [-5.202, 4.924, 12.592], [-0.736, 1.627, 12.701], [-0.614, 4.199, 13.234], [-5.427, 2.214, 13.252], [-3.334, 0.645, 13.301], [-3.433, 2.817, 13.882], [-7.129, 2.771, 14.021], [-5.093, 0.518, 14.323], [-1.59, 0.415, 13.897], [-7.101, 0.534, 15.102], [-1.904, 2.289, 15.237], [-4.226, 4.05, 15.195], [-5.985, 4.239, 16.559], [-5.655, 7.088, 16.679], [-8.293, 6.129, 16.587], [-10.807, 5.259, 16.654], [-8.494, 3.475, 16.688], [-10.637, 7.917, 16.557], [-4.738, 3.467, 18.892], [-4.47, 6.196, 18.906], [-7.044, 5.287, 18.924], [-9.631, 4.384, 18.922], [-6.81, 8.019, 18.92], [-9.397, 7.104, 18.919], [-5.892, 4.384, 21.188], [-5.634, 7.111, 21.188], [-8.218, 6.202, 21.188], [-10.802, 5.293, 21.188], [-8.476, 3.474, 21.188], [-10.545, 8.02, 21.188], [-4.728, 3.474, 23.424], [-4.471, 6.202, 23.424], [-7.055, 5.292, 23.424], [-9.639, 4.383, 23.424], [-6.797, 8.02, 23.424], [-9.382, 7.111, 23.424]]}, "structure_relaxed_by_DFT": {"cell_angstrom": [[0.515, 5.455, 0.0], [-7.495, 0.0, 0.0], [0.0, 0.0, 28.924]], "elements": ["O", "O", "O", "Li", "Li", "Nb", "Nb", "O", "O", "O", "O", "O", "O", "Li", "Li", "Nb", "Nb", "O", "O", "O", "O", "O", "O", "Li", "Li", "Nb", "Nb", "O", "O", "O", "O", "O", "O", "Li", "Li", "Nb", "Nb", "O", "O", "O", "W", "W", "W", "W", "W", "W", "W", "W", "W", "W", "W", "W", "W", "W", "W", "W", "W", "W", "W", "W", "W", "W", "W", "W"], "positions_angstrom": [[-4.633, 1.416, 5.5], [-1.121, 5.094, 5.59], [-6.816, 3.083, 5.725], [-7.357, 0.466, 6.167], [-3.502, 0.106, 6.216], [-1.088, 3.549, 6.498], [-5.017, 2.871, 6.416], [-3.074, 3.46, 6.51], [-5.31, 4.953, 7.259], [-0.881, 1.581, 7.388], [-0.586, 4.25, 8.132], [-5.418, 2.232, 8.112], [-3.365, 0.577, 8.302], [-3.597, 2.664, 9.195], [-7.146, 2.773, 9.07], [-5.379, 0.254, 8.887], [-1.577, 0.672, 8.903], [-7.087, 0.601, 9.646], [-1.732, 2.273, 9.888], [-4.318, 4.294, 9.973], [-4.672, 1.591, 10.542], [-1.512, 5.023, 10.63], [-6.868, 3.21, 10.911], [-6.833, 0.758, 11.604], [-3.35, 5.558, 11.45], [-1.291, 3.378, 11.504], [-5.089, 3.188, 11.621], [-3.062, 3.286, 12.141], [-5.218, 4.904, 12.554], [-0.744, 1.669, 12.69], [-0.6, 4.234, 13.199], [-5.449, 2.19, 13.21], [-3.356, 0.619, 13.262], [-3.46, 2.801, 13.859], [-7.134, 2.793, 13.957], [-5.104, 0.492, 14.334], [-1.613, 0.448, 13.883], [-7.116, 0.485, 15.061], [-1.929, 2.262, 15.198], [-4.25, 4.025, 15.173], [-5.964, 4.235, 16.55], [-5.662, 7.058, 16.639], [-8.299, 6.109, 16.56], [-10.811, 5.234, 16.644], [-8.491, 3.434, 16.668], [-10.618, 7.89, 16.51], [-4.733, 3.442, 18.828], [-4.463, 6.177, 18.842], [-7.041, 5.269, 18.858], [-9.631, 4.36, 18.852], [-6.799, 7.993, 18.854], [-9.381, 7.091, 18.854], [-5.877, 4.374, 21.121], [-5.619, 7.101, 21.121], [-8.204, 6.192, 21.121], [-10.788, 5.283, 21.121], [-8.461, 3.465, 21.121], [-10.53, 8.01, 21.121], [-4.714, 3.465, 23.356], [-4.456, 6.192, 23.356], [-7.04, 5.283, 23.356], [-9.624, 4.374, 23.356], [-6.783, 8.01, 23.356], [-9.367, 7.101, 23.356]]}, "run_times": ["search of a film's placings with PET-MAD (64 atoms): 37 s on 16 vCPUs (AMD EPYC).", "r²SCAN+rVV10 relaxation of a slab, 5 runs (24 to 64 atoms): 30 to 626 s each on 16 vCPUs (AMD EPYC, Intel Xeon).", "r²SCAN+rVV10 levels of a slab (64 atoms): 88 s on 16 vCPUs (Intel Xeon)."]}